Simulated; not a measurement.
{"formula": "Sc4SnC2As", "space_group": "P-6m2", "property": "orbital make-up of the electronic states", "method": {"name": "r²SCAN, with Löwdin's projections of the states", "program": "our DFT code", "known_error": "In our tests on 61 crystals, our DFT code and VASP agreed within 0.05 eV on a centre and 1 point on a share nine times in ten, but another choice of orbitals often changes a share by 10 to 60% of itself, and typically moves a centre by 0.1 eV, or by 0.3 for an early metal's d and 0.7 for a metal's p."}, "notes": ["Our DFT code projects the states on free atoms' orbitals, made orthogonal by Löwdin's method, and our own script averages over energy, so counts and shares are approximate.", "A shell's centre is the mean energy of the middle 80% of its filled states, over all its element's atoms, and its marks are the means around their 10% and 90% points. Its count includes its share of the bonds, so a formally empty shell has one too.", "Energies are from the Fermi level, and states are counted down to −17 eV. A shell may have gaps between its marks, so its centre is a mean and needn't be a level. Weight in a distant band can pull a mark far out, and the centre too.", "Densities of states are of both spins, and are converged to about 5%, except beside narrow peaks and in dips. Those at the Fermi level are averaged over about 0.1 eV, so beside a steep edge they take in its tail.", "The rest of the states lies in shells that aren't named, such as most elements' outer s, or in no orbital, as between the atoms. Most metals' empty p shells aren't projected on, so their neighbours' counts and shares take in part of that weight.", "The d shell of Sc is wide enough to take in part of the neighbours' states, so its weight in the filled states and at the Fermi level can be too high.", "These states are calculated without spin–orbit coupling, which would split Sn 5p."], "structure": {"cell": {"a": 3.388, "c": 13.919}, "sites": [["Sc", "2g", 0, 0, 0.3548], ["Sc", "2h", "1/3", "2/3", 0.1796], ["Sn", "1a", 0, 0, 0], ["C", "2i", "2/3", "1/3", 0.2649], ["As", "1d", "1/3", "2/3", 0.5]], "relaxed_in": "r²SCAN", "starting_structure": "a calculated one from the Open Quantum Materials Database"}, "values": {"filled_shells": {"Sc 3d": {"electrons_per_atom": 1.7, "centre_eV": null, "lower_mark_eV": null, "upper_mark_eV": -1.0}, "Sn 5s": {"electrons_per_atom": 1.6, "centre_eV": -7.04, "lower_mark_eV": -9.3, "upper_mark_eV": -3.2}, "Sn 5p": {"electrons_per_atom": 2.9, "centre_eV": -2.31, "lower_mark_eV": null, "upper_mark_eV": -0.8}, "C 2p": {"electrons_per_atom": 3.5, "centre_eV": -1.99, "lower_mark_eV": -3.4, "upper_mark_eV": -1.3}, "As 4s": {"electrons_per_atom": 1.7, "centre_eV": -10.7, "lower_mark_eV": -11.9, "upper_mark_eV": -8.3}, "As 4p": {"electrons_per_atom": 3.8, "centre_eV": -2.71, "lower_mark_eV": -4.4, "upper_mark_eV": -0.8}}, "states_at_the_fermi_level_per_eV_per_atom": 0.2, "mean_states_per_eV_per_atom_in_ranges_from_the_fermi_level": {"−1.5 to 0 eV": 0.53, "−0.3 to 0 eV": 0.19, "0 to 0.3 eV": 0.27, "0 to 1.5 eV": 0.39}, "shares_at_the_fermi_level_percent": {"Sc 3d": 46, "As 4p": 28, "Sn 5p": 17, "C 2p": 3, "Sn 5s": 2, "the rest": 3}, "states_at_the_fermi_level_per_eV_per_atom_of_its_element": {"Sc 3d": 0.18, "Sn 5s": 0.031, "Sn 5p": 0.27, "C 2p": 0.024, "As 4s": 0.006, "As 4p": 0.44}}, "ground_state": {"method": "r²SCAN", "program": "our DFT code", "energy_above_hull_meV_per_atom": 73, "magnetic_order": "none"}, "notes_on_the_results": {"notes": ["Part of Sc 3d lies far down, among the s bands, which pull its lower mark down to −7.7 eV, and can pull its centre too, which comes out at −2.35 eV, so neither is given as a value.", "Part of Sn 5p lies far down, among the s bands, which pull its lower mark down to −6.2 eV, so that isn't given as a value.", "Within 1.5 eV of the Fermi level the density of states, per eV and atom and averaged over about 0.1 eV, is highest (1.57) at −1.45 eV. It stays above half of that from −1.93 to −1.02 eV, which reaches beyond those 1.5 eV. Within 1.5 eV of the Fermi level it is lowest (0.17) at −0.55 eV."]}, "run_times": {"this_property": ["Our DFT code, r²SCAN single point with density of states (8 atoms, 432 k-points, 2,420-point k-mesh for the density of states): 50 s on 4 vCPUs (AMD EPYC)."]}}